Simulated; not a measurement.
{"formula": "BaSrF4", "space_group": "R-3m", "property": "effective masses", "method": {"name": "r²SCAN without spin–orbit coupling or phonons, as the bare bands' conductivity masses, averaged over each edge's carriers at 300 K", "program": "The DFT code and BoltzTraP2 26.3.1", "known_error": "We have no test on bands as narrow as its holes', whose masses depend strongly on the functional, and whose real carriers often hop as small polarons, while in our tests the electrons' masses of 12 semiconductors were 8% off HSE06's."}, "notes": ["A carrier's mass is the harmonic mean over directions.", "The distance to the next band is the least at one k-point, among the states within 0.1 eV of the edge.", "Coordinates of k are in the reciprocal axes of the conventional cell.", "The remaining notes are on the crystal's structure and ground state.", "The gap of a halide in r²SCAN is typically 25 to 35% too narrow, by our tests."], "caution": "Some of these results are doubtful; see the notes after them.", "structure": {"cell": {"a": 4.244, "c": 20.75}, "sites": [["Ba", "3a", 0, 0, 0], ["Sr", "3b", 0, 0, 0.5], ["F", "6c", 0, 0, 0.1296], ["F", "6c", 0, 0, 0.3801]], "relaxed_in": "r²SCAN", "starting_structure": "a calculated one from the Alexandria database"}, "values": {"electron_mass_mₑ": 0.52, "electron_masses_by_direction_mₑ": {"in the ab plane": 0.52, "along c": 0.53}, "electron_density_of_states_mass_mₑ": 0.52, "effective_density_of_conduction_states_at_300_K_per_cm3": 9.3e+18, "conduction_bottom_at": "Γ", "distance_to_the_next_conduction_band_eV": 2.09, "hole_mass_mₑ": 18, "hole_masses_by_direction_mₑ": {"in the ab plane": 18, "along c": 18}, "hole_density_of_states_mass_mₑ": 34, "effective_density_of_valence_states_at_300_K_per_cm3": 5e+21, "valence_top_at": "zone-boundary point k = (0, 0.5, 1)", "distance_to_the_next_valence_band_eV": 0.0}, "ground_state": {"method": "r²SCAN", "program": "dft", "energy_above_hull_meV_per_atom": 17, "magnetic_order": "none"}, "notes_on_the_results": {"notes": ["HSE06 puts the valence top near k = (0.26, 0, 1.04), so the holes' masses may differ from these."]}, "run_times": {"this_property": ["r²SCAN single point with band energies, 5 runs (6 atoms, 108 k-points): from 10 s (bands at 58 k-points) to 21 s (bands at 294 k-points) on 4 vCPUs (Intel Xeon), summing to 79 s.", "BoltzTraP2, band interpolation and Boltzmann transport (6 atoms, 6 bands, 390 irreducible k-points): 8 s on 4 vCPUs (AMD EPYC).", "Together these used 5.8 vCPU-minutes."]}}